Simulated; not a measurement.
{"formula": "MgRh3", "space_group": "I4/mmm", "property": "orbital make-up of the electronic states", "method": {"name": "r²SCAN, with Löwdin's projections of the states", "program": "our DFT code", "known_error": "In our tests on 61 crystals, our DFT code and VASP agreed within 0.05 eV on a centre and 1 point on a share nine times in ten, but another choice of orbitals often changes a share by 10 to 60% of itself, and typically moves a centre by 0.1 eV, or by 0.3 for an early metal's d and 0.7 for a metal's p."}, "notes": ["Our DFT code projects the states on free atoms' orbitals, made orthogonal by Löwdin's method, and our own script averages over energy, so counts and shares are approximate.", "A shell's centre is the mean energy of the middle 80% of its filled states, over all its element's atoms, and its marks are the means around their 10% and 90% points. Its count includes its share of the bonds, so a formally empty shell has one too.", "Energies are from the Fermi level, and states are counted down to −12 eV. A shell may have gaps between its marks, so its centre is a mean and needn't be a level. Weight in a distant band can pull a mark far out, and the centre too.", "Densities of states are of both spins, and are converged to about 5%, except beside narrow peaks and in dips. Those at the Fermi level are averaged over about 0.1 eV, so beside a steep edge they take in its tail.", "The rest of the states lies in shells that aren't named, such as most elements' outer s, or in no orbital, as between the atoms. Most metals' empty p shells aren't projected on, so their neighbours' counts and shares take in part of that weight."], "values": {"filled_shells": {"Rh 4d": {"electrons_per_atom": 8.4, "centre_eV": -2.61, "lower_mark_eV": -4.6, "upper_mark_eV": -0.6}}, "states_at_the_fermi_level_per_eV_per_atom": 0.71, "mean_states_per_eV_per_atom_in_ranges_from_the_fermi_level": {"−1.5 to 0 eV": 1.33, "−0.3 to 0 eV": 0.85, "0 to 0.3 eV": 0.58, "0 to 1.5 eV": 0.71}, "shares_at_the_fermi_level_percent": {"Rh 4d": 86, "the rest": 14}, "states_at_the_fermi_level_per_eV_per_atom_of_its_element": {"Rh 4d": 0.81}}, "structure": {"cell": {"a": 3.836, "c": 7.693}, "sites": [["Mg", "2a", 0, 0, 0], ["Rh", "2b", 0, 0, 0.5], ["Rh", "4d", 0, 0.5, 0.25]], "relaxed_in": "r²SCAN", "starting_structure": "a calculated one from the Alexandria database"}, "ground_state": {"method": "r²SCAN", "program": "our DFT code", "energy_above_hull_meV_per_atom": 37, "magnetic_order": "none"}, "notes_on_the_results": {"notes": ["Within 1.5 eV of the Fermi level the density of states, per eV and atom and averaged over about 0.1 eV, is highest (1.86) at −0.85 eV. Within 1.5 eV of the Fermi level it is lowest (0.31) at the upper end of that range.", "The remaining notes are on the crystal's structure and ground state.", "The crystal lies 37 meV per atom above another structure of this formula, one from the Materials Project in space group Imm2."]}, "run_times": {"this_property": ["Our DFT code, r²SCAN single point with density of states (4 atoms, 10×10×10 k-mesh, 19×19×19 k-mesh for the density of states): 44 s on 4 vCPUs (Intel Xeon)."]}}